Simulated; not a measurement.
{"series": "Core levels after adsorption of BH3 on Si(100)", "what_changes": "how the surface is ended", "about": "These values are gathered from the members' own records, and the series may have further members that aren't given here. A pair of members is compared in the methods that have both. The methods disagree on it if two put it in opposite orders, each by more than any stated margin, and it's otherwise too close to tell if one is within that margin. Signs are counted likewise. A percentage is null where the mean size is within the margin. Agreement between methods doesn't show that they're right.", "quantities": [{"quantity": "B 1s binding energy from the clean face's vacuum level, in eV", "methods_and_checks": ["Plane-wave PAW DFT in VASP 6.6.1, as the difference of total energies with and without a core hole, corrected on a surface for the hole's periodic images. Each functional takes the same structure, which r²SCAN+rVV10 in our DFT code relaxed, mostly from a learned potential's proposal. Each element's binding energies are tied to one measured line, so the functionals' agreement on their size shows little, and it's their changes between members that test them. The runs have a frozen core, and on our test molecules r²SCAN's 2p shifts of Al, Si, P and S were on average 6 to 7% larger than all-electron PySCF's, by up to 0.6 eV, and some metals' were off by as large a share or more. A small shift whose initial- and final-state parts nearly cancel can be off by a larger one. A member with unlike atoms of an element gives the sort that its note names. Unless the quantity names an element, that atom can be of another element from one member to the next, as the one that binds comes first. Outside metals each face has its own zero, its vacuum level, so a change of binding energy between faces includes that of their potentials, and spectra wouldn't show it as it stands. Members can differ in their site and coverage, and their own records have the known errors."], "members": [{"member": "bare Si(100), with buckled dimers (p(2×2))", "note": "1s of B in BH3, bonded to 3 H, and to 2 Si of the surface; its own record has a doubt; its sort is unchecked against measurements", "r²SCAN": 193.5, "HSE06": 193.37, "PBEsol": 193.69}, {"member": "Si(100)-(2×1), with one H on each dimer atom", "note": "1s of B in BH3, bonded to 4 H, and to Si of the surface; its sort is unchecked against measurements", "r²SCAN": 192.99, "HSE06": 192.8, "PBEsol": 193.14}, {"member": "Si(100)-(2×1), with one OH and one H on each dimer, and every OH on the same side of the row", "note": "1s of B in BH3, bonded to 3 H, and to O of the surface; its sort is unchecked against measurements", "r²SCAN": 193.47, "HSE06": 193.32, "PBEsol": 193.63}], "agreement": {"margin": 0.1, "all methods": {"on_each_member's_sign": {"agree": 3, "disagree": 0}, "on_each_pair's_order": {"agree": 2, "disagree": 0, "too_close_to_tell": 1}}, "HSE06 against r²SCAN": {"on_each_member's_sign": {"agree": 3, "disagree": 0}, "on_each_pair's_order": {"agree": 2, "disagree": 0, "too_close_to_tell": 1}, "mean_difference": -0.157, "mean_absolute_difference_as_percent_of_the_mean_size": 0.1, "mean_absolute_difference_in_changes_between_members_as_percent_of_their_mean_size": 11.8}, "PBEsol against r²SCAN": {"on_each_member's_sign": {"agree": 3, "disagree": 0}, "on_each_pair's_order": {"agree": 2, "disagree": 0, "too_close_to_tell": 1}, "mean_difference": 0.167, "mean_absolute_difference_as_percent_of_the_mean_size": 0.1, "mean_absolute_difference_in_changes_between_members_as_percent_of_their_mean_size": 7.8}}}, {"quantity": "shift from free BH3's B bonded to 3 H, in eV", "methods_and_checks": ["Plane-wave PAW DFT in VASP 6.6.1, as the difference of total energies with and without a core hole, corrected on a surface for the hole's periodic images. Each functional takes the same structure, which r²SCAN+rVV10 in our DFT code relaxed, mostly from a learned potential's proposal. Each element's binding energies are tied to one measured line, so the functionals' agreement on their size shows little, and it's their changes between members that test them. The runs have a frozen core, and on our test molecules r²SCAN's 2p shifts of Al, Si, P and S were on average 6 to 7% larger than all-electron PySCF's, by up to 0.6 eV, and some metals' were off by as large a share or more. A small shift whose initial- and final-state parts nearly cancel can be off by a larger one. A member with unlike atoms of an element gives the sort that its note names. Unless the quantity names an element, that atom can be of another element from one member to the next, as the one that binds comes first. Outside metals each face has its own zero, its vacuum level, so a change of binding energy between faces includes that of their potentials, and spectra wouldn't show it as it stands. Members can differ in their site and coverage, and their own records have the known errors."], "members": [{"member": "bare Si(100), with buckled dimers (p(2×2))", "note": "1s of B in BH3, bonded to 3 H, and to 2 Si of the surface; counted from free BH3's B bonded to 3 H; its own record has a doubt; its sort is unchecked against measurements", "r²SCAN": -4.34, "HSE06": -4.32, "PBEsol": -4.5}, {"member": "Si(100)-(2×1), with one H on each dimer atom", "note": "1s of B in BH3, bonded to 4 H, and to Si of the surface; counted from free BH3's B bonded to 3 H; its sort is unchecked against measurements", "r²SCAN": -4.85, "HSE06": -4.89, "PBEsol": -5.05}, {"member": "Si(100)-(2×1), with one OH and one H on each dimer, and every OH on the same side of the row", "note": "1s of B in BH3, bonded to 3 H, and to O of the surface; counted from free BH3's B bonded to 3 H; its sort is unchecked against measurements", "r²SCAN": -4.37, "HSE06": -4.36, "PBEsol": -4.56}], "agreement": {"margin": 0.1, "all methods": {"on_each_member's_sign": {"agree": 3, "disagree": 0}, "on_each_pair's_order": {"agree": 2, "disagree": 0, "too_close_to_tell": 1}}, "HSE06 against r²SCAN": {"on_each_member's_sign": {"agree": 3, "disagree": 0}, "on_each_pair's_order": {"agree": 2, "disagree": 0, "too_close_to_tell": 1}, "mean_difference": -0.00333, "mean_absolute_difference_as_percent_of_the_mean_size": 0.5, "mean_absolute_difference_in_changes_between_members_as_percent_of_their_mean_size": 11.8}, "PBEsol against r²SCAN": {"on_each_member's_sign": {"agree": 3, "disagree": 0}, "on_each_pair's_order": {"agree": 2, "disagree": 0, "too_close_to_tell": 1}, "mean_difference": -0.183, "mean_absolute_difference_as_percent_of_the_mean_size": 4.1, "mean_absolute_difference_in_changes_between_members_as_percent_of_their_mean_size": 7.8}}}, {"quantity": "shift from the substrate's own line, of a surface atom that the species has changed, in eV", "methods_and_checks": ["Plane-wave PAW DFT in VASP 6.6.1, as the difference of total energies with and without a core hole, corrected on a surface for the hole's periodic images. Each functional takes the same structure, which r²SCAN+rVV10 in our DFT code relaxed, mostly from a learned potential's proposal. Each element's binding energies are tied to one measured line, so the functionals' agreement on their size shows little, and it's their changes between members that test them. The runs have a frozen core, and on our test molecules r²SCAN's 2p shifts of Al, Si, P and S were on average 6 to 7% larger than all-electron PySCF's, by up to 0.6 eV, and some metals' were off by as large a share or more. A small shift whose initial- and final-state parts nearly cancel can be off by a larger one. A member with unlike atoms of an element gives the sort that its note names. Unless the quantity names an element, that atom can be of another element from one member to the next, as the one that binds comes first. Outside metals each face has its own zero, its vacuum level, so a change of binding energy between faces includes that of their potentials, and spectra wouldn't show it as it stands. Members can differ in their site and coverage, and their own records have the known errors."], "members": [{"member": "bare Si(100), with buckled dimers (p(2×2))", "note": "2p3/2 of surface Si bonded to 3 Si, and to B of the species; its own record has a doubt; its sort is unchecked against measurements", "r²SCAN": -0.19, "HSE06": -0.2, "PBEsol": -0.17}, {"member": "Si(100)-(2×1), with one H on each dimer atom", "note": "2p3/2 of surface Si bonded to H and 3 Si, and to B of the species; its sort is unchecked against measurements", "r²SCAN": 0.97, "HSE06": 1.0, "PBEsol": 0.88}], "agreement": {"margin": 0.1, "all methods": {"on_each_member's_sign": {"agree": 2, "disagree": 0}, "on_each_pair's_order": {"agree": 1, "disagree": 0}}, "HSE06 against r²SCAN": {"on_each_member's_sign": {"agree": 2, "disagree": 0}, "on_each_pair's_order": {"agree": 1, "disagree": 0}, "mean_difference": 0.01, "mean_absolute_difference_as_percent_of_the_mean_size": 3.4, "mean_absolute_difference_in_changes_between_members_as_percent_of_their_mean_size": 3.4}, "PBEsol against r²SCAN": {"on_each_member's_sign": {"agree": 2, "disagree": 0}, "on_each_pair's_order": {"agree": 1, "disagree": 0}, "mean_difference": -0.035, "mean_absolute_difference_as_percent_of_the_mean_size": 9.5, "mean_absolute_difference_in_changes_between_members_as_percent_of_their_mean_size": 9.5}}}]}